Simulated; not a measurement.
{"formula": "BaAuSF", "space_group": "Cmme", "property": "point defect", "of": {"defect": "interstitial F"}, "method": {"name": "r²SCAN supercell at one k-point, searched from several starting structures in PBEsol, corrected for its size, and set against HSE06's band edges", "program": "VASP 6.6.1, with our DFT code for the band edges and the permittivity, and pydefect 0.10.1 for the correction"}, "notes": ["Charges from +1 to −1 were calculated, in a supercell of 48 atoms whose images lie 9.9 Å apart. There, at one mean-value k-point, away from Γ, VASP relaxed nine defect structures with PBEsol, and then, with r²SCAN, the best at each charge that the defect held. A relaxation stops, often at its first step in the second functional, once it is predicted to gain under 4 meV more in the first or 8 meV in the second, and that gain is counted. One that runs out of steps may have up to 50 meV left. The size correction (after Kumagai and Oba) uses a static permittivity of 10.0 to 11.9 by axis.", "F₂ is taken as no richer than at 1000 K and 1 bar, and all else is at 0 K.", "Each charge's spin was chosen at a k-point that splits degenerate levels, and in PBEsol unless another came close there, so a higher one may be the true one. Only its likeliest places were calculated, so a lower one may have been missed. Only the nearest neighbours are listed, so longer bonds may be left out.", "The remaining notes are on the crystal's structure and ground state.", "In our tests on compounds of Rh, Ir, Pd, Pt or Au with oxygen or a halogen, the gap in r²SCAN was typically 30 to 50% narrower than HSE06's, which may itself be too wide.", "With spin–orbit coupling a gap in r²SCAN is usually too narrow, so it needn't be nearer the real one than the gap without."], "caution": "Some of these results are doubtful; see the notes after them.", "values": {"host_band_gap_eV": 2.36, "stable_charges": null, "transition_levels": [{"charges": "0/-1", "above_valence_band_eV": null, "below_conduction_band_eV": null}], "formation_energy_with_fermi_level_at_valence_band_top_eV": {"+1": 2.57, "0": null, "-1": null}, "formation_energy_with_fermi_level_in_mid_gap_eV": null, "growth_for_these_energies": {"favours_the_defect": "most", "chemical_potentials_from_elements_at_0_K_eV": {"F": -3.69}, "in_equilibrium_with": ["solid BaF₂ from the Materials Project", "solid AuS from our own calculations"]}, "opposite_growth": {"chemical_potentials_from_elements_at_0_K_eV": {"F": -4.26}, "in_equilibrium_with": ["elemental Au", "solid BaS from the Materials Project"], "adds_to_formation_energy_eV": 0.58}, "unpaired_electrons": {"0": 1, "-1": 0}}, "structure": {"cell": {"a": 6.247, "b": 6.217, "c": 9.185}, "sites": [["Ba", "4g", 0, 0.25, 0.3389], ["Au", "4e", 0.25, 0.25, 0], ["S", "4g", 0, 0.25, 0.8078], ["F", "4b", 0.25, 0, 0.5]], "relaxed_in": "r²SCAN", "starting_structure": "a guess, made by putting other elements into another crystal's structure, and relaxing or resizing it with learned potentials"}, "ground_state": {"method": "r²SCAN", "program": "our DFT code", "energy_above_hull_meV_per_atom": 0, "magnetic_order": "none"}, "notes_on_the_results": {"notes": ["Aligned by the mean electrostatic potential, HSE06's valence-band top lies 0.37 eV below r²SCAN's, and its conduction-band bottom 0.08 eV above r²SCAN's, whose gap is 1.91 eV with the supercell's settings. These values leave out spin–orbit coupling, which narrows the ground state's gap by 0.19 eV. Unless it is said below, a deep level stays put while those edges move, so its depth changes by that edge's shift.", "At a charge of 0 the hole has a wide orbital made of the band's own states, so that hole's energy is counted from the valence-band top, and moves with it from r²SCAN to HSE06. It isn't clear whether one of its orbitals shifts with a band edge from r²SCAN to HSE06, which leaves its acceptor level (between 0.48 and 0.85 eV above the valence-band top) unsettled.", "At a charge of −1, it has 2 Ba at 2.38 Å, 1 F at 2.58 Å, 2 S at 2.75 Å and 2 Au at 2.89 Å. At a charge of 0, with one unpaired electron and 45% of the atoms' spin on one S, it has 3 F at 2.49 to 2.83 Å, 1 S at 2.58 Å and 3 Ba at 2.61 to 2.72 Å, and one S atom has moved 1.0 Å away from it.", "At a charge of +1 it or the atoms near it can rearrange, but the best such structure that was found misses being stable by 0.53 eV where it comes nearest: it has 4 F at 2.61 to 3.02 Å, 3 Ba at 2.65 to 2.84 Å and 1 S at 2.67 Å, and one S atom has moved 1.4 Å away from it.", "From its element at 0 K, whatever else that would form, it costs 3.69 eV less.", "The following capture's numbers are only for information, and aren't settled, since the energy of one of its two charges isn't. At a charge of 0 the defect can capture an electron from the conduction-band bottom, which frees 1.88 eV. Its luminescence isn't settled, since with the atoms held the charge of −1 came out below its relaxed state, so these numbers are only for information. The relaxation is −0.16 eV within the cell, and −0.04 eV with the correction for its size, which would put the emission's peak at 1.91 eV.", "Not every starting structure settled in the search for a distortion that traps a hole at a charge of −1, so a lower state at a charge of 0 may have been missed.", "These further numbers aren't settled. At a charge of 0 the search for a trapped hole found one that is bound by 0.99 eV, but without the hole that structure relaxes in PBEsol to 0.45 eV below the counted one at −1.", "At a charge of −1 the search missed a lower structure, that of the next charge, so its energy and levels aren't settled. That charge may be the lowest in mid-gap, so the energy there isn't settled.", "These numbers aren't settled, and are only for information. The charges that came out stable are 0 and −1. With the Fermi level at the valence-band top, the formation energy came out at 2.05 eV at a charge of 0 and 2.53 eV at −1. Counted from the valence-band top, the runs put the level (0/−1) at 0.48 eV. In mid-gap the formation energy came out at 1.35 eV."], "on_the_method": {"known_error": "This sort of defect wasn't checked systematically, but donors' levels deeper than 0.1 eV were 0.4 eV from measured ones on average, and anion vacancies' 0.6 eV; formation energies were 0.5 eV off for Schottky and Frenkel pairs, nearly all in halides, and a like calculation of neutral oxygen vacancies was 0.8 eV off."}}, "run_times": {"this_property": ["Our DFT code, HSE06 single point with band energies (8 atoms, 75 k-points, bands at 2 k-points): 29 s on 16 vCPUs (AMD EPYC).", "Our DFT code, r²SCAN single point with band energies (8 atoms, 128 k-points, bands at 4 k-points): 15 s on 4 vCPUs (Intel Xeon).", "Our DFT code, r²SCAN DFPT Γ-point phonons, permittivity and Born charges with their ground state (8 atoms, 72 k-points, further k-points of its own for the field's response): 55 s on 16 vCPUs (AMD EPYC).", "pydefect, finite-size charge corrections, 19 runs: 2 to 3 s each on 4 vCPUs (Intel Xeon), summing to 40 s.", "Its runs, timed or not, include those on the perfect crystal, and any on an element, but not those behind its hull of competing phases."]}}